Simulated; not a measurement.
{"formula": "GaP", "space_group": "F-43m", "property": "relaxed structure and ground state", "method": {"name": "rev-vdW-DF2", "program": "VASP 6.6.1", "in_general": "The crystal is relaxed with density functional theory in VASP, a plane-wave PAW code, using rev-vdW-DF2, a nonlocal van der Waals functional, with spin. DFT starts from a learned potential's guess (PET-MAD or PET-OMat) where that lies near the starting structure, and from the starting structure too where the guess goes far. A few collinear magnetic orders are tried wherever a moment survives, and the relaxation keeps the starting symmetry unless such an order lowers it. All this is at 0 K, for perfectly ordered crystals, without zero-point energy, spin–orbit coupling or a Hubbard U. VASP gives the energies, forces and stresses, and our own optimiser moves the atoms and the cell, with the stress corrected for the finite cutoff."}, "structure": {"cell": {"a": 5.484}, "sites": [["Ga", "4a", 0, 0, 0], ["P", "4c", 0.25, 0.25, 0.25]], "relaxed_in": "rev-vdW-DF2", "starting_structure": "a measured one from the Crystallography Open Database", "before_relaxation": {"space_group": "F-43m", "cell": {"a": 5.45}, "sites": [["Ga", "4a", 0, 0, 0], ["P", "4c", 0.25, 0.25, 0.25]]}}, "values": {"volume_Å3_per_atom": 20.62, "density_g_per_cm3": 4.05, "formation_energy_eV_per_atom": -0.41, "band_gap_eV": 1.55, "least_direct_gap_eV": 1.57, "magnetic_order": "none"}, "measured": ["Measured at an unlisted temperature: a = 5.450 Å (Wyckoff, Crystal Structures, volume 1, 1963; COD 9008846). The relaxed volume is 1.9% larger."], "notes_on_the_results": {"notes": ["Relaxed GaP: space group F-43m, 2 atoms in the primitive cell, 20.62 Å³ per atom, 4.05 g/cm³", "Neighbours: Ga has 4 P at 2.37 Å [GaP₄ tetrahedron]. P has 4 Ga at 2.37 Å. The shortest Ga–Ga distance is 3.88 Å.", "Formation energy: −0.410 eV per atom, from α-Ga (space group Cmce) and black P (space group Cmce; measured enthalpies start from red P or else from white P, which lies higher).", "Magnetism: no moments survive from a start with parallel spins.", "Band gap (rev-vdW-DF2): 1.55 eV, indirect, from Γ to L. The least direct gap is 1.57 eV, at Γ."]}, "run_times": {"this_calculation": ["VASP, rev-vdW-DF2 single point, 2 runs (2 atoms): 7 s (5×5×5 k-mesh, spin-polarised, light settings) and 10 s (8×8×8 k-mesh) on 16 vCPUs (AMD EPYC).", "The learned potential PET-OMat, finite-difference Hessian to precondition DFT's relaxation (2 atoms): 9 s on 4 vCPUs (AMD EPYC).", "VASP, rev-vdW-DF2 relaxation (2 atoms, 5×5×5 k-mesh, 3 steps): 21 s on 16 vCPUs (AMD EPYC).", "VASP, rev-vdW-DF2 single point with band energies (2 atoms, 6×6×6 k-mesh, bands at 99 k-points): 20 s on 16 vCPUs (AMD EPYC).", "Together these used 16 vCPU-minutes."]}}